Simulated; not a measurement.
{"formula": "Sc3AuGa3", "space_group": "Imm2", "property": "plasma frequency and Fermi velocity", "method": {"name": "r²SCAN", "program": "The DFT code and BoltzTraP2 26.3.1", "known_error": "In our tests on 28 metals, its plasma frequencies missed the measured ones by 13% in the median and were mostly too high, most of all in the magnets Fe and FeSn, at 1.7 and 2.6 times the measured."}, "notes": ["BoltzTraP2 interpolated the bands from 282 irreducible k-points. The sums over the Fermi surface are at 300 K, without spin–orbit coupling. The plasma frequency is Drude's, unscreened. All electrons are taken to have one mean free path λ, which isn't calculated. Correlations that make electrons heavier are left out.", "These are the figures of the magnetic order that is given, and can change much with that order."], "caution": "The crystal's structure or ground state is in some doubt; see the notes after the results.", "values": {"plasma_frequency_eV": 3.48, "rms_fermi_velocity_1e5_m_per_s": 4.02, "resistivity_times_mean_free_path_1e-16_ohm_m2": 17.4, "lowest_plasma_frequency_eV": 1.97, "highest_plasma_frequency_eV": 4.96, "resistivity_times_mean_free_path_along_best_axis_1e-16_ohm_m2": 9.38, "resistivity_times_mean_free_path_along_worst_axis_1e-16_ohm_m2": 46.8, "spin_polarisation_of_current_percent": 10}, "structure": {"cell": {"a": 3.399, "b": 4.248, "c": 18.407}, "sites": [["Sc", "2a", 0, 0, 0], ["Sc", "2a", 0, 0, 0.3906], ["Sc", "2b", 0, 0.5, 0.1947], ["Au", "2b", 0, 0.5, 0.7635], ["Ga", "2a", 0, 0, 0.5492], ["Ga", "2a", 0, 0, 0.8451], ["Ga", "2b", 0, 0.5, 0.627]], "relaxed_in": "r²SCAN", "starting_structure": "a calculated one from the Alexandria database"}, "ground_state": {"method": "r²SCAN", "program": "dft", "energy_above_hull_meV_per_atom": 48, "magnetic_order": "ferromagnetic", "kind_of_order_is_decided_in_this_method": false}, "notes_on_the_results": {"notes": ["The plasma frequency is 4.96 eV along a, 2.81 along b and 1.97 along c, with a root mean square of 3.48.", "The resistivity times λ is 9.38 × 10⁻¹⁶ Ω m² along a, 22.6 along b and 46.8 along c, with a harmonic mean of 17.4.", "The mean plasma frequency is 2.59 eV for the majority spin and 2.33 eV for the minority spin, which add in squares. In these sums the two spins have 0.34 and 0.20 states per eV and atom, with root-mean-square velocities of 3.76 and 4.41 × 10⁵ m/s. With one relaxation time, the current's spin polarisation is 10%, in favour of the majority spin.", "The remaining notes are on the crystal's structure and ground state.", "The magnetic order is undecided, since the lowest states are too close to rank with confidence. DFT often gives a metal weak moments that the real one lacks, so this one's may not be real."]}, "run_times": {"this_property": ["r²SCAN single point with band energies, 3 runs (7 atoms, 640 k-points, spin-polarised): from 35 s (bands at 103 k-points) to 56 s (bands at 320 k-points) on 16 vCPUs (AMD EPYC), summing to 2.1 min.", "BoltzTraP2, band interpolation and Boltzmann transport, 2 runs (7 atoms, 13 bands): 5 s (103 irreducible k-points) and 5 s (282 irreducible k-points) on 4 vCPUs (Intel Xeon).", "Together these used 35 vCPU-minutes."]}}